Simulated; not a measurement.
{"formula": "Na3BaSr2BiAs2", "space_group": "Amm2", "property": "refractive index and optical absorption", "method": {"name": "r²SCAN+rVV10 by independent particles, moved to HSE06's gap, without excitons, local fields, phonons or spin–orbit coupling", "program": "dft", "known_error": "In our tests on 54 crystals with direct gaps over 1.2 eV, it missed the refractive index measured below the gap by 3% on average, while Abbe numbers were about a quarter too high, and absorption near the edge was often only half the measured."}, "notes": ["If p, d or f levels of Bi form a band edge, spin–orbit coupling mixes them, which can shrink the spread between polarisations.", "The onsets share the error of HSE06's gap. In our tests on 56 compounds of Tl, Pb or Bi, HSE06 without spin–orbit coupling missed the measured gap by 0.5 eV on average, and was usually too wide.", "The remaining notes are on the crystal's structure and ground state.", "Without spin–orbit coupling, the gap in r²SCAN+rVV10 of a compound of Pb, Bi or Po can be far wider than the real one, as it is in PbTe and Bi₂Te₃.", "With spin–orbit coupling a gap in r²SCAN+rVV10 is usually too narrow, so it needn't be nearer the real one than the gap without."], "caution": "Some of these results are doubtful; see the notes after them.", "values": {"refractive_index_at_long_wavelengths": 2.93, "electronic_permittivity": 8.56, "refractive_index_at_589_nm": 3.67, "refractive_index_at_589_nm_by_polarisation": {"along a": 3.41, "along b": 3.86, "along c": 3.74}, "birefringence_at_long_wavelengths": 0.038, "birefringence_at_589_nm": 0.45, "abbe_number": null, "onset_of_direct_absorption_at_1_per_μm_eV": 1.5, "onset_above_band_gap_eV": 0.34, "onset_of_direct_absorption_at_10_per_μm_eV": 2.13, "direct_absorption_at_589_nm_per_μm": 9.6, "efficiency_of_an_ideal_solar_cell_0.5_μm_thick_by_direct_absorption_percent": 24.8}, "structure": {"cell": {"a": 4.758, "b": 14.031, "c": 7.978}, "sites": [["Na", "2a", 0, 0, 0], ["Na", "4d", 0, 0.127, 0.3768], ["Ba", "2b", 0.5, 0, 0.6871], ["Sr", "4e", 0.5, 0.2152, 0.0389], ["Bi", "2b", 0.5, 0, 0.2458], ["As", "4d", 0, 0.1711, 0.7546]], "relaxed_in": "r²SCAN+rVV10", "starting_structure": "a calculated one from the Open Quantum Materials Database"}, "ground_state": {"method": "r²SCAN+rVV10", "program": "dft", "energy_above_hull_meV_per_atom": 24, "magnetic_order": "none"}, "notes_on_the_results": {"notes": ["Every transition is moved up by 0.05 eV, which makes the least direct gap 1.16 eV, as in HSE06. That is also its band gap.", "The transition across r²SCAN+rVV10's least direct gap, at Γ, is allowed: its Kane energy 2|p|²/m is 1.25 eV, as a mean over polarisations (3.8 along a, 0.00 along b and 0.00 along c).", "Direct absorption that is under 1 per μm, but can still matter in a thick piece, begins at the least direct gap of 1.16 eV.", "Some polarisation reaches 1 per μm at 1.41 eV, and at 1.53 eV all of them do, a spread of 0.12 eV. By axis, it is first reached at 1.41 eV along a, 1.53 eV along b and 1.51 eV along c.", "Up to 8 eV, the mean ε₂, smoothed by 0.1 eV, has a peak of 17 at 3.3 eV.", "Light of 589 nm lies above the direct gap, so the index there is the real part of a complex one, which we haven't tested and which can change fast with the wavelength. The mean index rises by 0.3546 from 656 to 486 nm, for an Abbe number of 7.5, which doesn't count, since the crystal absorbs at or near those wavelengths.", "Sunlight (AM1.5G) offers 41.8 mA/cm² above the band gap of 1.16 eV, of which a film 500 nm thick on a mirror, with no reflection at its front, absorbs 31.3. With only the radiative loss of a perfect absorber with that gap, a film's efficiency would be 24.8%.", "Spin–orbit coupling, which is left out, narrows the least direct gap by 0.27 eV, and may move the onsets by as much. The absorption at 589 nm could then be much stronger."]}, "run_times": {"this_property": ["HSE06 single point with band energies (9 atoms, 60 k-points, bands at 2 k-points): 39 s on 16 vCPUs (Intel Xeon).", "r²SCAN+rVV10 single point with independent-particle optics (9 atoms, 60 k-points, 114 bands, k·p interpolation between the k-points): 1.7 min on 4 vCPUs (Intel Xeon).", "r²SCAN+rVV10 single point with independent-particle optics (9 atoms, 60 k-points, 1 k-point for the optics, 30 empty bands): 50 s on 4 vCPUs (Intel Xeon).", "Together these used 21 vCPU-minutes."]}}